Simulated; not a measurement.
{"formula": "Tl3CaNi2F9", "space_group": "P-3m1", "property": "Bader charges", "method": {"name": "r²SCAN+U (U = 2.4 eV on Ni), with Bader's analysis of the density", "program": "our DFT code", "known_error": "In our tests on over 100 crystals, our DFT code's and VASP's mean charges of an element differed by 0.01 e in the median, and by about 0.3 e at most, in perchlorates, where our DFT code's match a calculation with all the electrons."}, "notes": ["A Bader charge is not an oxidation state: in a salt it's usually smaller, and in an alloy it also counts how the atoms share the space.", "Our own script averages the atoms' charges, and gives any maximum of the density on a bond between two like atoms of a non-metal or metalloid to those atoms.", "The values leave out spin–orbit coupling.", "The remaining notes are on the crystal's structure and ground state.", "In our tests on five chlorides and bromides, the gap in r²SCAN with a U was up to 1.5 eV too narrow. We have tested no fluoride, whose gap may be several eV too narrow.", "With spin–orbit coupling a gap in r²SCAN+U is usually too narrow, so it needn't be nearer the real one than the gap without.", "r²SCAN+U can choose the wrong magnetic order, or give one to a crystal that really has none."], "structure": {"cell": {"a": 5.922, "c": 7.317}, "sites": [["Tl", "1a", 0, 0, 0], ["Tl", "2d", "1/3", "2/3", 0.3193], ["Ca", "1b", 0, 0, 0.5], ["Ni", "2d", "1/3", "2/3", 0.8421], ["F", "3e", 0.5, 0, 0], ["F", "6i", 0.1748, 0.8252, 0.6828]], "relaxed_in": "r²SCAN+U (U = 2.4 eV on Ni)", "starting_structure": "a calculated one from the Alexandria database"}, "values": {"mean_charges_e": {"Tl": 0.88, "Ca": 1.67, "Ni": 1.5, "F": -0.81}, "mean_basin_volumes_Å3": {"Tl": 25.3, "Ca": 11.1, "Ni": 8.7, "F": 13.1}}, "ground_state": {"method": "r²SCAN+U", "program": "our DFT code", "energy_above_hull_meV_per_atom": 8, "magnetic_order": "antiferromagnetic"}, "run_times": {"this_property": ["Our DFT code, r²SCAN+U single point with Bader charges (15 atoms, 240 k-points, spin-polarised): 36 s on 16 vCPUs (Intel Xeon)."]}}